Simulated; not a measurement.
{"formula": "C9H6N6", "space_group": "P-1", "property": "refractive index and optical absorption", "method": {"name": "r²SCAN+rVV10 by independent particles, moved to HSE06's gap, without excitons, local fields, phonons or spin–orbit coupling", "program": "dft", "known_error": "In our tests on three crystals of molecules or rare-gas atoms the refractive index was 6 to 9% too high, partly because their relaxed cells are denser than the measured ones."}, "notes": ["Local fields, which are strong in a molecule or a molecular ion, would lower the index most along its bonds, and can halve the birefringence.", "The onsets rest on HSE06's gap, which is too narrow in such crystals, and leave out excitons, which lower a real edge and so take back much of that error, or reverse it. In our two tests, that gap lay 0.3 and 0.4 eV above the measured edge of absorption.", "The remaining notes are on the crystal's structure and ground state.", "In a crystal of molecules, the gap in r²SCAN+rVV10 was typically 35 to 45% narrower than by G₀W₀ in our tests."], "values": {"refractive_index_at_long_wavelengths": 1.87, "electronic_permittivity": 3.48, "refractive_index_at_589_nm": 1.93, "refractive_index_at_589_nm_by_polarisation": {"at 26° from a": 1.52, "nearly perpendicular to the ab plane": 2.09, "at 45° from b": 2.11}, "birefringence_at_long_wavelengths": 0.521, "birefringence_at_589_nm": 0.587, "abbe_number": 19, "onset_of_direct_absorption_at_1_per_μm_eV": 4.51, "onset_above_band_gap_eV": 0.19, "onset_of_direct_absorption_at_10_per_μm_eV": 4.65, "direct_absorption_at_589_nm_per_μm": 0, "efficiency_of_an_ideal_solar_cell_0.5_μm_thick_by_direct_absorption_percent": 0.0}, "structure": {"cell": {"a": 6.991, "b": 8.226, "c": 8.738, "alpha": 100.91, "beta": 112.72, "gamma": 109.93}, "sites": [["C", "2i", 0.0371, 0.321, 0.4606], ["C", "2i", 0.1273, 0.8218, 0.699], ["C", "2i", 0.145, 0.8932, 0.4725], ["C", "2i", 0.1781, 0.9773, 0.2183], ["C", "2i", 0.3242, 0.5949, 0.0382], ["C", "2i", 0.3276, 0.1391, 0.2223], ["C", "2i", 0.3311, 0.579, 0.1929], ["C", "2i", 0.4129, 0.1854, 0.4928], ["C", "2i", 0.4174, 0.1417, 0.7591], ["H", "2i", 0.0431, 0.846, 0.1134], ["H", "2i", 0.1667, 0.4553, 0.4851], ["H", "2i", 0.1798, 0.8382, 0.8364], ["H", "2i", 0.2176, 0.49, 0.9046], ["H", "2i", 0.2423, 0.4671, 0.2253], ["H", "2i", 0.3467, 0.1693, 0.1123], ["N", "2i", 0.0249, 0.2756, 0.6025], ["N", "2i", 0.235, 0.0069, 0.3952], ["N", "2i", 0.2446, 0.9625, 0.6552], ["N", "2i", 0.474, 0.2689, 0.3944], ["N", "2i", 0.4825, 0.7706, 0.0693], ["N", "2i", 0.5002, 0.249, 0.6746]], "relaxed_in": "r²SCAN+rVV10", "starting_structure": "a measured one from the Crystallography Open Database"}, "ground_state": {"method": "r²SCAN+rVV10", "program": "dft", "energy_above_hull_meV_per_atom": 249, "magnetic_order": "none"}, "notes_on_the_results": {"notes": ["Every transition is moved up by 0.78 eV, which makes the least direct gap 4.35 eV, as in HSE06. The band gap in HSE06 is 4.32 eV, and without phonons nothing is absorbed between the two.", "The transition across r²SCAN+rVV10's least direct gap, at Γ, is forbidden or nearly so: its Kane energy 2|p|²/m is under 0.01 eV. The first transition at that point whose mean Kane energy is 1 eV or more lies 0.31 eV higher.", "Some polarisation reaches 1 per μm at 4.49 eV, and at 4.71 eV all of them do, a spread of 0.22 eV. The first polarisation lies at 49° from b and the last at 28° from a, 88° apart.", "Up to 11 eV, the mean ε₂, smoothed by 0.1 eV, has peaks of 8.9 at 5.0 eV, 2.9 at 7.5 eV and 1.9 at 9.1 eV."]}, "run_times": {"this_property": ["HSE06 single point with band energies (42 atoms, 3×3×3 k-mesh, bands at 8 k-points): 44 s on 16 vCPUs (AMD EPYC).", "r²SCAN+rVV10 single point with independent-particle optics (42 atoms, 48 k-points, 172 bands, k·p interpolation between the k-points): 30 s on 16 vCPUs (AMD EPYC).", "r²SCAN+rVV10 single point with independent-particle optics (42 atoms, 48 k-points, 1 k-point for the optics, 63 empty bands): 23 s on 16 vCPUs (AMD EPYC).", "Together these used 26 vCPU-minutes."]}}